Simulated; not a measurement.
{"formula": "HfTi3O8", "space_group": "P-1", "property": "point defect", "of": {"defect": "interstitial O"}, "method": {"name": "HSE06 supercell at one k-point, with the atoms held where r²SCAN left them after a search in PBEsol, and corrected for its size", "program": "VASP 6.6.1, with our DFT code for the band gap and the permittivities, and pydefect 0.10.1 for the correction", "known_error": "This sort of defect wasn't checked systematically, but donors' levels deeper than 0.1 eV were 0.3 eV from measured ones on average, and anion vacancies' 0.5 eV."}, "notes": ["Charges from +2 to −2 were calculated, in a supercell of 96 atoms whose images lie 10.3 Å apart. There, at one mean-value k-point, away from Γ, VASP relaxed 16 defect structures with PBEsol, and then, with r²SCAN, the best at each charge that the defect held. A relaxation stops, often at its first step in the second functional, once it is predicted to gain under 4 meV more in the first or 8 meV in the second, and that gain is counted. One that runs out of steps may have up to 50 meV left. The size correction (after Kumagai and Oba) uses a static permittivity of 20 to 37 by axis.", "VASP then ran HSE06 on six of the defect's structures and on the perfect cell, with the atoms held. Those are the states that were stable in r²SCAN or might become so, and the hybrid hasn't tested any other charge. The valence-band top is the perfect cell's highest level, moved by r²SCAN's step from its k-point to the true top, and the gap of 4.1 eV is HSE06's by our DFT code. These values leave out spin–orbit coupling, which hardly changes the ground state's gap.", "Each charge's spin was chosen in PBEsol, at a k-point that splits degenerate levels, so a higher one may be the true one. Only its likeliest places were calculated, so a lower one may have been missed. Only the nearest neighbours are listed, so longer bonds may be left out.", "In such a compound of Ti, HSE06's gap may be too wide as well as too narrow, and the levels' depths err with it.", "The remaining notes are on the crystal's structure and ground state.", "The gap in r²SCAN is typically 20 to 30% too narrow, by our tests."], "caution": "Some of these results are doubtful; see the notes after them.", "values": {"host_band_gap_eV": 4.06, "stable_charges": [2, 1, 0, -2], "transition_levels": [{"charges": "+2/+1", "above_valence_band_eV": 0.77, "below_conduction_band_eV": 3.29}, {"charges": "+1/0", "above_valence_band_eV": 1.17, "below_conduction_band_eV": 2.89}, {"charges": "0/-2", "above_valence_band_eV": 2.29, "below_conduction_band_eV": 1.77}]}, "structure": {"cell": {"a": 4.891, "b": 5.16, "c": 9.853, "alpha": 91.16, "beta": 90.99, "gamma": 99.23}, "sites": [["Hf", "2i", 0.2148, 0.2923, 0.228], ["Ti", "2i", 0.2172, 0.2761, 0.7245], ["Ti", "2i", 0.2349, 0.7904, 0.5234], ["Ti", "2i", 0.2372, 0.7901, 0.0265], ["O", "2i", 0.0377, 0.0412, 0.3764], ["O", "2i", 0.0461, 0.0427, 0.8702], ["O", "2i", 0.0598, 0.5562, 0.3781], ["O", "2i", 0.0687, 0.5327, 0.881], ["O", "2i", 0.4231, 0.6312, 0.6524], ["O", "2i", 0.4411, 0.1368, 0.5934], ["O", "2i", 0.4409, 0.6567, 0.1605], ["O", "2i", 0.4441, 0.1448, 0.0863]], "relaxed_in": "r²SCAN", "starting_structure": "an ordered model of a disordered alloy, made by putting other elements into a structure from the Materials Project or the Crystallography Open Database and relaxing it with the learned potential PET-OMat"}, "ground_state": {"method": "r²SCAN", "program": "our DFT code", "energy_above_hull_meV_per_atom": 50, "magnetic_order": "none"}, "notes_on_the_results": {"notes": ["As the Fermi level rises through the gap, the defect's charge goes from +2 to +1, then 0, then −2. (+2/+1) lies 0.77 eV above the valence-band top and 3.29 eV below the conduction-band bottom. (+1/0) lies 1.17 eV above the valence-band top and 2.89 eV below the conduction-band bottom. (0/−2) lies 2.29 eV above the valence-band top and 1.77 eV below the conduction-band bottom. It takes more than one electron at once (negative U), and there the charge −1 lies 0.43 eV higher.", "Counting from the valence-band top, the study from r²SCAN's energies, in the same gap, has (+2/+1) at 0.63 eV; (+1/0) at 1.24 eV; (0/−2) at 2.11 eV.", "At a charge of −2, it has 2 Ti at 1.94 to 2.03 Å, 1 Hf at 2.16 Å and 2 O at 2.27 Å, and one O atom has moved 0.8 Å away from it. At a charge of 0, it has 1 O at 1.45 Å. At a charge of +1, with one unpaired electron and 69% of the atoms' spin on two O, it has 1 O at 1.41 Å. At a charge of +2, it has 2 O at 1.45 to 1.60 Å.", "At a charge of +2, HSE06 leaves a force of 1.7 eV/Å, net of any in the perfect cell, on an atom, so that state might gain up to some tenths of an eV by relaxing."]}, "run_times": {"this_property": ["Our DFT code, r²SCAN single point (24 atoms, 40 k-points): 13 s on 4 vCPUs (AMD EPYC).", "Our DFT code, HSE06 single point with band energies (24 atoms, 50 k-points, bands at 5 k-points): 3.5 min on 16 vCPUs (AMD EPYC).", "Our DFT code, r²SCAN single point with band energies (24 atoms, 96 k-points, bands at 4 k-points): 9 s on 16 vCPUs (AMD EPYC).", "Our DFT code, r²SCAN DFPT Γ-point phonons, permittivity and Born charges with their ground state (24 atoms, 64 k-points, 64-point k-mesh for the density and further k-points of its own for the field's response): 1.7 min on 16 vCPUs (AMD EPYC).", "pydefect, finite-size charge corrections, 29 runs: 2 to 3 s each on 4 vCPUs, summing to 69 s.", "Its runs, timed or not, include those on the perfect crystal, and the semilocal search for the defect's structures."]}}